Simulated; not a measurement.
{"property": "how strain changes a point defect's energies", "host": "θ-phase CuAl2", "formula": "CuAl2", "defect": "S on a site of Cu", "symbol": "S_Cu", "method": "Plane-wave PAW DFT, in a supercell of 96 sites with 6×6×6 k-points, Methfessel–Paxton smearing of 0.2 eV and the defect's own symmetry, at 0 K and without vibrations, dispersion or spin–orbit coupling. It started on that site and was rattled and relaxed, and no other site was searched. PBEsol relaxed the atoms to 0.005 eV/Å without strain, and to 0.01 at each strain of the series. r²SCAN and RPBE each moved the atoms again, without strain. Each method has its own lattice and elastic constants, and its cutoff's middle is 390 eV in PBEsol, 450 eV in r²SCAN and 390 eV in RPBE. Each relaxed cell was searched for lower electronic states of that symmetry. A strained one starts from the unstrained structure and magnetic order, so another form may come lower under strain. Dipoles come from the stress less the perfect supercell's, averaged over the defect's own symmetry.", "known_error": "On about 4×4×4 k-points the main method (PBEsol, or RPBE in Fe, Co and Ni) missed 63 measured volumes of solutes and vacancies in elemental metals by just over 25% of their mean size on average, with every clear sign right, which narrowly fails a mark that was set beforehand. It was worst in iron and for both vacancies that were checked, whose contractions came out about twice the measured ones. No compound was checked. The series' departures from straight lines depend on the k-mesh, and are unsure.", "definitions": "Strain and stress are positive in tension. The conventional cell's a lies along x and its b in the plane of x and y, and tensors are listed as xx, yy, zz, yz, xz and xy. The elastic dipole is minus the formation energy's slope in the strain, with the atoms' chemical potentials fixed. The relaxation volume is that energy's slope in the pressure, where 1 Å³ is 6.24 meV/GPa. It's the crystal's change of volume at a fixed number of sites. An atom's listed neighbours are only its nearest, and may leave out bonds that are over about a tenth longer. Under biaxial strain the crystal is a film on the named plane with a free face, and under uniaxial stress a bar along the named direction with free sides, both by linear elasticity. Slopes are for the printed orientation under each equivalent plane or direction. The series takes at each sign the one that lowers the energy most, as if the defect could turn.", "notes": ["In this host the slopes under biaxial strain or uniaxial stress may depend on the k-mesh. In three of eight repeats on a finer k-mesh in non-cubic metals, a single defect's slope under biaxial strain or uniaxial stress moved by 12 to 17%, while its volume held.", "At a biaxial strain of +2% in PBEsol, the defect may have changed its form, as an atom moved 0.36 Å."], "host_crystal": {"space_group": "I4/mcm", "a_b_c_Å": {"PBEsol": [5.999, 5.999, 4.818], "r²SCAN": [6.001, 6.001, 4.8], "RPBE": [6.107, 6.107, 4.913]}, "volume_per_atom_Å3": {"PBEsol": 14.45, "r²SCAN": 14.4, "RPBE": 15.27}, "bulk_modulus_GPa": {"PBEsol": 109, "r²SCAN": 114, "RPBE": 94}, "elastic_constants_in_PBEsol_GPa": {"C11": 186, "C12": 78, "C13": 65, "C33": 194, "C44": 33, "C66": 54}}, "structure_in_PBEsol": {"point_group_within_0.04_Å": "2", "in_words": "One S has 2 Cu at 2.41 Å and 4 Al at 2.54 to 2.62 Å, and lies 0.25 Å from a site of Cu, which in the perfect crystal has 10 neighbours at a mean 2.53 Å.", "nearest_atoms_Å": ["S 0.00 0.00 0.00", "Cu 0.00 -0.26 2.40", "Cu 0.00 -0.26 -2.40", "Al 0.99 1.94 1.31", "Al -0.99 1.94 -1.31", "Al 2.16 0.73 -1.29", "Al -2.16 0.73 1.29"]}, "Bader_charges_and_volumes_in_PBEsol": "S -1.61 e and 21.5 Å³; the perfect host's Al +0.90 e and 11.9 Å³; the perfect host's Cu -1.81 e and 19.5 Å³", "elastic_dipole_eV": {"PBEsol": [2.5, 3.2, 9.3, 0.0, 0.3, 0.0], "r²SCAN": [3.9, 7.5, 9.0, 0.0, 1.0, 0.0], "RPBE": [2.8, 5.4, 8.1, 0.0, 0.5, 0.0]}, "relaxation_volume_Å3": {"PBEsol": 7.4, "r²SCAN": 9.6, "RPBE": 9.3}, "slopes_of_the_formation_energy": {"meV_per_%_of_biaxial_strain": {"(0 0 1)": {"PBEsol": 5, "r²SCAN": -52, "RPBE": -30}}, "meV_per_%_of_strain_under_uniaxial_stress": {"[1 0 0]": {"PBEsol": 6, "r²SCAN": 8, "RPBE": 7}, "[0 1 0]": {"PBEsol": -3, "r²SCAN": -41, "RPBE": -27}}}, "agreement_of_the_methods": "Each of the defect's volumes and slopes has 3 methods. Of the 3 that aren't close to zero, they differ on the sign of 1 (the biaxial slope for the defect on (0 0 1)), and their range is a median 93% of the largest size.", "series_in_PBEsol": {"hydrostatic_pressure": {"volume_change_%": [-1.5, 0.0, 1.5], "pressure_GPa": [1.69, 0.0, -1.58], "defect": {"change_in_formation_energy_meV": [74, 0, -77], "mean_distance_from_S_to_its_2_nearest_Cu_Å": [2.396, 2.414, 2.434]}}, "biaxial_strain_on_(0 0 1)": {"strain_%": [-2.0, -1.0, 0.0, 1.0, 2.0], "stress_GPa": [-4.53, -2.26, 0.0, 2.13, 4.16], "volume_change_per_unit_strain": 1.33, "defect": {"change_in_formation_energy_meV": [1, -9, 0, -15, -79], "mean_distance_from_S_to_its_2_nearest_Cu_Å": [2.453, 2.432, 2.414, 2.408, 2.4]}}, "uniaxial_stress_along_[1 0 0]_unless_another_is_named": {"strain_%": [-1.0, 0.0, 1.0], "stress_GPa": [-1.43, 0.0, 1.45], "volume_change_per_unit_strain": 0.44, "defect": {"direction": ["[1 0 0]", null, "[0 1 0]"], "change_in_formation_energy_meV": [-3, 0, -10], "mean_distance_from_S_to_its_2_nearest_Cu_Å": [2.422, 2.414, 2.419]}}}, "run_times": ["PBEsol relaxation, in the DFT code (96 atoms): 47 s on 32 vCPUs (AMD EPYC 9755).", "PBEsol relaxation and search for lower states of the perfect supercell, in the DFT code (96 atoms): 37 s on 32 vCPUs (AMD EPYC).", "PBEsol relaxation and search for lower states, in the DFT code (96 atoms): 456 s on 32 vCPUs (Intel Xeon).", "PBEsol relaxations and searches for lower states under strain of the perfect supercell, in the DFT code, 4 runs (96 atoms): 70 to 208 s each on 32 vCPUs (AMD EPYC, Intel Xeon).", "PBEsol relaxations and searches for lower states under strain, in the DFT code, 3 runs (96 atoms): 482 to 1,316 s each on 32 vCPUs (AMD EPYC, Intel Xeon).", "r²SCAN relaxation and search for lower states of the perfect supercell, in the DFT code (96 atoms): 51 s on 32 vCPUs (AMD EPYC).", "r²SCAN relaxation and search for lower states, in the DFT code (96 atoms): 1,052 s on 32 vCPUs (Intel Xeon).", "RPBE relaxation and search for lower states of the perfect supercell, in the DFT code (96 atoms): 33 s on 32 vCPUs (AMD EPYC).", "RPBE relaxation and search for lower states, in the DFT code (96 atoms): 657 s on 32 vCPUs (Intel Xeon)."]}